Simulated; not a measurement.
{"formula": "CaMgSi2O6", "space_group": "C2/c", "property": "the electronic and static permittivities, Born charges and optical vibrations at Γ", "method": {"name": "a repeat of the dielectric response, starting from the crystal as relaxed in r²SCAN", "program": "VASP 6.6.1", "run_in": "r²SCAN", "the_first_calculation_was_run_in": "r²SCAN", "as_run": ["VASP calculated the response to a field from finite fields, and the vibrations at Γ from displacements in r²SCAN, for the crystal as our DFT code relaxed it."], "by_quantity": ["birefringence: r²SCAN, of the electrons alone, at long wavelengths; in size", "refractive index: r²SCAN, of the electrons alone, at long wavelengths"], "the_first_calculation_in_general": "Perturbation theory gives the electronic permittivity and, except in most magnets, the Born charges. Where it can't take the ground state's functional, another stands in. Harmonic vibrations give the ions' part. Against measurements, r²SCAN's electronic permittivity was typically 5% off (HSE06's 2%), at worst 31% high or 66% low, and the top frequency 3%. Across 120 crystals, r²SCAN's static permittivity was typically 4% off below 20, and 21% above. Our DFT code gives the electrons' response and force constants. A repeat uses VASP. Our own scripts take slopes where runs give only forces or Berry phases, impose symmetry and sum rules, find the modes, and apply Gonze and Lee's formulas.", "caveats": ["VASP's response to a field is on a fixed k-mesh, and unlike our DFT code's has no test of its own error."]}, "notes": ["VASP calculated the response to a field from finite fields, and the vibrations at Γ from displacements in r²SCAN, for the crystal as our DFT code relaxed it.", "VASP's response to a field is on a fixed k-mesh, and unlike our DFT code's has no test of its own error. We set its finite fields up to 2.5 times as strong as those from which VASP warns of tunnelling."], "structure": {"cell": {"a": 9.759, "b": 8.907, "c": 5.26, "beta": 105.99}, "sites": [["Ca", "4e", 0, 0.1993, 0.25], ["Mg", "4e", 0, 0.5913, 0.25], ["Si", "8f", 0.2136, 0.0935, 0.7691], ["O", "8f", 0.1156, 0.4123, 0.1425], ["O", "8f", 0.1382, 0.2505, 0.6799], ["O", "8f", 0.1494, 0.0174, 0.0028]], "relaxed_in": "r²SCAN", "starting_structure": "a measured one from the Crystallography Open Database"}, "values": {"electronic_permittivity": 2.84, "static_permittivity": 8.0, "refractive_index": 1.684, "birefringence": 0.037, "lowest_optical_vibration_at_Γ_in_cm⁻¹": 114, "highest_vibration_at_Γ_without_the_longitudinal_shift_in_cm⁻¹": 1067, "highest_vibration_at_Γ_with_the_longitudinal_shift_in_cm⁻¹": 1134}, "notes_on_the_results": {"notes": ["Electronic permittivity ε∞, with the ions held: 2.82 along b, and from 2.78 to 2.91 in the plane of a and c, with a mean of 2.84. Well below the gap and above the vibrations, the mean gives a refractive index of 1.684, and the birefringence is 0.037.", "Born charges in e, as means over directions: Ca +2.41, Mg +2.14, Si +3.16, O1 −1.79 (principal values −2.20, −1.62 and −1.54), O2 −1.78 (principal values −2.18, −1.76 and −1.39), O3 −1.87 (principal values −2.77, −1.45 and −1.40).", "Static permittivity, with the ions free and the cell held: 7.27 along b, and from 7.39 to 9.40 in the plane of a and c, with a mean of 8.02. Of the 5.18 that the ions add to the mean, 1.11 comes from the vibration at 137 cm⁻¹ (kinetic energy 60% Ca and 29% O), 0.81 from that at 448 cm⁻¹ (63% O, 26% Si and 11% Mg) and 0.42 from that at 217 cm⁻¹ (64% O, 16% Ca and 10% Mg). The polar vibrations' mean frequency, weighted by what each adds and taken over inverse squares, is 235 cm⁻¹.", "Optical vibrations at Γ, without the longitudinal shift, run from 114 to 1067 cm⁻¹, and number 57. The lowest one's kinetic energy is 77% Ca, 12% Si and 10% O, and the highest one's 57% O and 43% Si. With the field that a long polar wave brings, the highest frequency in any direction is 1134 cm⁻¹."]}, "run_times": {"this_calculation": ["VASP, r²SCAN finite-field permittivity and Born charges with their ground state (20 atoms, 36 k-points): 20 min on 16 vCPUs (AMD EPYC).", "VASP, r²SCAN forces in one displaced cell for Γ phonons, 30 runs (20 atoms, 45 k-points): 85 s to 2.9 min each on 16 vCPUs, summing to 63 min.", "Together these used 22 vCPU-hours."]}}